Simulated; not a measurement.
{"series": "Selective deposition: a molecule's loss from a layer of SiMe₂(nOct)(NMe₂) [(dimethylamino)dimethyl(octyl)silane] on each surface, by H₂ [hydrogen]", "what_changes": "the surface", "about": "These values are gathered from the members' own records, and the series may have further members that aren't given here. A pair of members is compared in the methods that have both. The methods disagree on it if two put it in opposite orders, each by more than any stated margin, and it's otherwise too close to tell if one is within that margin. Signs are counted likewise. A percentage is null where the mean size is within the margin. Agreement between methods doesn't show that they're right.", "quantities": [{"quantity": "the energy of the fastest reaction's top, from the reactants, in eV", "methods_and_checks": ["Each member is the first loss from one small, full layer, of a molecule from its better-held half (or of the nearest pairs, for a disulfide). A molecule's going back as it came is left out of the losses by heat. Which sorts were searched depends on what lies near those molecules, such as a proton of the face's, so a difference between members may be their packings' doing. A lower path, or another reaction altogether, may exist. Plane-wave PAW DFT on slabs in the DFT code. Learned potentials proposed the structures, r²SCAN+rVV10 converged them, and any other method is a single point on those. Energies have no zero-point terms. The fastest of the searched reactions is taken for each member, by transition-state theory at 250 °C and 10 Pa, so its sort can change along the series. No rate can exceed the gas's collisions with a site. A star marks what is bound to the surface, and an amorphous face is one small patch, whose sites may not be typical. A product can fall back until its by-product leaves, or until a further step uses it up, which is assumed to take a second. An H atom that splits off an arriving molecule on a metal is assumed not to return. This method's transition states missed our check against measurements: r²SCAN+rVV10 put 18 of 19, mostly of small molecules on silicon and metals, lower against the gas than experiments do, and was off by 0.38 eV on average (76% of their mean size, or 3.7 decades in a rate at 250 °C), and rev-vdW-DF2 by 0.30 eV (59%). A second check judged r²SCAN+rVV10's mean errors by pass marks that we fixed beforehand. Its measurements are mostly of small molecules, and its desorptions mostly of weakly bound ones, near 200 K. The 55 free-energy barriers to desorption from metals were 22% off, mostly too high, which passes, but is no better than guessing one value for all (rev-vdW-DF2 was 30% off, mostly too low, and misses). Without Au and Ag r²SCAN+rVV10's error is 32%, which would miss. The 31 on bare oxides and graphite were 18% off, which passes (rev-vdW-DF2 was 29% off, and misses). The 20 prefactors of desorption were 1.5 decades off, mostly too high, which only just passes, but is no better than guessing one value for all. The 16 free-energy barriers to a first reaction on metals were 26% off, mostly too low, which misses (rev-vdW-DF2 was 26% off, mostly too low, and misses). The 14 free-energy barriers to a layer's decomposition on metals were 51% off, mostly too high, which misses, and is no better than guessing one value for all (rev-vdW-DF2 was 50% off, and misses). The worst was four times too high, in a perfect layer that left its fragments no free site, and 3 more layers gave no value. The 10 chances that a precursor reacts at a collision were 4.2 decades off, too high in 8, which misses, and is no better than guessing one value for all (rev-vdW-DF2 was 4.0 decades off, too high in 8, and misses). About half of those references are our estimates from the dose that saturates a face, whereas the calculation is for its best site. The 12 chances that H₂ or CH₄ reacts at a collision with a metal were 1.6 decades off, too high in 12, which passes (rev-vdW-DF2 was 1.0 decades off, too high in 10, and passes). The 43 full layers' densities were 27% off, which misses. On metals the outcome was right for 42 of 43 molecules that react on heating, and 18 of 27 that leave whole, which misses. Another 5 of its slowest cases hadn't ended. No rate was checked for a precursor of Mo, Ru or Hf, on a native oxide, or for any precursor on a layer. These are calculated steps on ideal slabs, and no forecast of whether or where a film grows, even where the methods agree. A rule that we built on such steps called 22 of 50 published cases of selective deposition rightly (44%), where always saying “no selectivity” gets 25."], "members": [{"member": "amorphous Al₂O₃ with 7.2 OH per nm²", "note": "C₁₀H₂₃OSi* + H₂ → C₁₀H₂₄OSi + H*. In r²SCAN+rVV10 its products lie 0.93 eV above that top, which can matter more to its rate. One of the face's protons moved to, or well towards, another atom under the bound molecule. The binding includes that, and no barrier to it was searched for. The layer is crowded, in that its weakest molecule gains 0.5 eV less than a lone one in r²SCAN+rVV10. Any one molecule's loss can relieve that, so a fast loss may only thin the layer.", "r²SCAN+rVV10": 1.65, "rev-vdW-DF2": 1.65, "optB88-vdW": 1.71, "HSE06-D3(BJ)": 1.63, "ωB97M-V": 1.73}, {"member": "amorphous SiO₂ with 4.1 OH per nm²", "note": "C₁₀H₂₃Si* + H₂ → C₁₀H₂₄Si + H*. The layer is crowded, in that its weakest molecule gains 0.5 eV less than a lone one in r²SCAN+rVV10. Any one molecule's loss can relieve that, so a fast loss may only thin the layer.", "r²SCAN+rVV10": 2.41, "rev-vdW-DF2": 2.35, "optB88-vdW": 2.4, "HSE06-D3(BJ)": 2.43, "ωB97M-V": 2.52}, {"member": "bare Cu(111)", "note": "C₁₂H₂₈NSi* + H₂ → SiMe₂(nOct)(NMe₂) + H*. In r²SCAN+rVV10 its products lie 0.29 eV above that top, which can matter more to its rate. Its cell is the wider one.", "r²SCAN+rVV10": 0.42, "rev-vdW-DF2": 0.6, "optB88-vdW": 0.69}, {"member": "bare Mo(110)", "note": "C₁₂H₂₈NSi* + H₂ → SiMe₂(nOct)(NMe₂) + H*. Its saddle is very loose, or another motion's. Its cell is the wider one. The layer is crowded, in that its weakest molecule gains 1.4 eV less than a lone one in r²SCAN+rVV10. Any one molecule's loss can relieve that, so a fast loss may only thin the layer.", "r²SCAN+rVV10": 0.84, "rev-vdW-DF2": 0.84, "optB88-vdW": 0.82}, {"member": "bare TiN(100)", "note": "C₁₂H₂₈NSi* + H₂ → SiMe₂(nOct)(NMe₂) + H*. In r²SCAN+rVV10 its products lie 1.06 eV above that top, which can matter more to its rate. Its cell is the wider one.", "r²SCAN+rVV10": 0.57, "rev-vdW-DF2": 0.64, "optB88-vdW": 0.68}, {"member": "methylated amorphous SiO₂ (a model of SiOCH), with 2.8 Si–CH₃ and 1.4 OH per nm²", "note": "C₁₀H₂₃Si* + H₂ → C₁₀H₂₄Si + H*.", "r²SCAN+rVV10": 2.55, "rev-vdW-DF2": 2.44, "optB88-vdW": 2.47, "HSE06-D3(BJ)": 2.54, "ωB97M-V": 2.68}], "agreement": {"margin": 0.03, "all methods": {"on_each_member's_sign": {"agree": 6, "disagree": 0}, "on_each_pair's_order": {"agree": 14, "disagree": 0, "too_close_to_tell": 1}}, "rev-vdW-DF2 against r²SCAN+rVV10": {"on_each_member's_sign": {"agree": 6, "disagree": 0}, "on_each_pair's_order": {"agree": 15, "disagree": 0}, "mean_difference": 0.0133, "mean_absolute_difference_as_percent_of_the_mean_size": 5.0, "mean_absolute_difference_in_changes_between_members_as_percent_of_their_mean_size": 10.8}, "optB88-vdW against r²SCAN+rVV10": {"on_each_member's_sign": {"agree": 6, "disagree": 0}, "on_each_pair's_order": {"agree": 14, "disagree": 0, "too_close_to_tell": 1}, "mean_difference": 0.055, "mean_absolute_difference_as_percent_of_the_mean_size": 6.5, "mean_absolute_difference_in_changes_between_members_as_percent_of_their_mean_size": 13.0}, "HSE06-D3(BJ) against r²SCAN+rVV10": {"on_each_member's_sign": {"agree": 3, "disagree": 0}, "on_each_pair's_order": {"agree": 3, "disagree": 0}, "mean_difference": -0.00333, "mean_absolute_difference_as_percent_of_the_mean_size": 0.8, "mean_absolute_difference_in_changes_between_members_as_percent_of_their_mean_size": 4.4}, "ωB97M-V against r²SCAN+rVV10": {"on_each_member's_sign": {"agree": 3, "disagree": 0}, "on_each_pair's_order": {"agree": 3, "disagree": 0}, "mean_difference": 0.107, "mean_absolute_difference_as_percent_of_the_mean_size": 4.8, "mean_absolute_difference_in_changes_between_members_as_percent_of_their_mean_size": 5.6}}}, {"quantity": "the fastest reaction's barrier from the bound molecule, in eV", "methods_and_checks": ["Each member is the first loss from one small, full layer, of a molecule from its better-held half (or of the nearest pairs, for a disulfide). A molecule's going back as it came is left out of the losses by heat. Which sorts were searched depends on what lies near those molecules, such as a proton of the face's, so a difference between members may be their packings' doing. A lower path, or another reaction altogether, may exist. Plane-wave PAW DFT on slabs in the DFT code. Learned potentials proposed the structures, r²SCAN+rVV10 converged them, and any other method is a single point on those. Energies have no zero-point terms. The fastest of the searched reactions is taken for each member, by transition-state theory at 250 °C and 10 Pa, so its sort can change along the series. No rate can exceed the gas's collisions with a site. A star marks what is bound to the surface, and an amorphous face is one small patch, whose sites may not be typical. A product can fall back until its by-product leaves, or until a further step uses it up, which is assumed to take a second. An H atom that splits off an arriving molecule on a metal is assumed not to return. This method's transition states missed our check against measurements: r²SCAN+rVV10 put 18 of 19, mostly of small molecules on silicon and metals, lower against the gas than experiments do, and was off by 0.38 eV on average (76% of their mean size, or 3.7 decades in a rate at 250 °C), and rev-vdW-DF2 by 0.30 eV (59%). A second check judged r²SCAN+rVV10's mean errors by pass marks that we fixed beforehand. Its measurements are mostly of small molecules, and its desorptions mostly of weakly bound ones, near 200 K. The 55 free-energy barriers to desorption from metals were 22% off, mostly too high, which passes, but is no better than guessing one value for all (rev-vdW-DF2 was 30% off, mostly too low, and misses). Without Au and Ag r²SCAN+rVV10's error is 32%, which would miss. The 31 on bare oxides and graphite were 18% off, which passes (rev-vdW-DF2 was 29% off, and misses). The 20 prefactors of desorption were 1.5 decades off, mostly too high, which only just passes, but is no better than guessing one value for all. The 16 free-energy barriers to a first reaction on metals were 26% off, mostly too low, which misses (rev-vdW-DF2 was 26% off, mostly too low, and misses). The 14 free-energy barriers to a layer's decomposition on metals were 51% off, mostly too high, which misses, and is no better than guessing one value for all (rev-vdW-DF2 was 50% off, and misses). The worst was four times too high, in a perfect layer that left its fragments no free site, and 3 more layers gave no value. The 10 chances that a precursor reacts at a collision were 4.2 decades off, too high in 8, which misses, and is no better than guessing one value for all (rev-vdW-DF2 was 4.0 decades off, too high in 8, and misses). About half of those references are our estimates from the dose that saturates a face, whereas the calculation is for its best site. The 12 chances that H₂ or CH₄ reacts at a collision with a metal were 1.6 decades off, too high in 12, which passes (rev-vdW-DF2 was 1.0 decades off, too high in 10, and passes). The 43 full layers' densities were 27% off, which misses. On metals the outcome was right for 42 of 43 molecules that react on heating, and 18 of 27 that leave whole, which misses. Another 5 of its slowest cases hadn't ended. No rate was checked for a precursor of Mo, Ru or Hf, on a native oxide, or for any precursor on a layer. These are calculated steps on ideal slabs, and no forecast of whether or where a film grows, even where the methods agree. A rule that we built on such steps called 22 of 50 published cases of selective deposition rightly (44%), where always saying “no selectivity” gets 25."], "members": [{"member": "amorphous Al₂O₃ with 7.2 OH per nm²", "note": "C₁₀H₂₃OSi* + H₂ → C₁₀H₂₄OSi + H*. In r²SCAN+rVV10 its products lie 0.93 eV above that top, which can matter more to its rate. One of the face's protons moved to, or well towards, another atom under the bound molecule. The binding includes that, and no barrier to it was searched for. The layer is crowded, in that its weakest molecule gains 0.5 eV less than a lone one in r²SCAN+rVV10. Any one molecule's loss can relieve that, so a fast loss may only thin the layer.", "r²SCAN+rVV10": 1.82, "rev-vdW-DF2": 1.77, "optB88-vdW": 1.87, "HSE06-D3(BJ)": 1.8, "ωB97M-V": 1.94}, {"member": "amorphous SiO₂ with 4.1 OH per nm²", "note": "C₁₀H₂₃Si* + H₂ → C₁₀H₂₄Si + H*. The layer is crowded, in that its weakest molecule gains 0.5 eV less than a lone one in r²SCAN+rVV10. Any one molecule's loss can relieve that, so a fast loss may only thin the layer.", "r²SCAN+rVV10": 2.45, "rev-vdW-DF2": 2.36, "optB88-vdW": 2.47, "HSE06-D3(BJ)": 2.46, "ωB97M-V": 2.62}, {"member": "bare Mo(110)", "note": "C₁₂H₂₈NSi* + H₂ → SiMe₂(nOct)(NMe₂) + H*. Its saddle is very loose, or another motion's. Its cell is the wider one. The layer is crowded, in that its weakest molecule gains 1.4 eV less than a lone one in r²SCAN+rVV10. Any one molecule's loss can relieve that, so a fast loss may only thin the layer.", "r²SCAN+rVV10": 0.86, "rev-vdW-DF2": 0.85, "optB88-vdW": 0.87}, {"member": "bare TiN(100)", "note": "C₁₂H₂₈NSi* + H₂ → SiMe₂(nOct)(NMe₂) + H*. In r²SCAN+rVV10 its products lie 1.06 eV above that top, which can matter more to its rate. Its cell is the wider one.", "r²SCAN+rVV10": 0.67, "rev-vdW-DF2": 0.66, "optB88-vdW": 0.71}, {"member": "methylated amorphous SiO₂ (a model of SiOCH), with 2.8 Si–CH₃ and 1.4 OH per nm²", "note": "C₁₀H₂₃Si* + H₂ → C₁₀H₂₄Si + H*.", "r²SCAN+rVV10": 2.63, "rev-vdW-DF2": 2.53, "optB88-vdW": 2.6, "HSE06-D3(BJ)": 2.64, "ωB97M-V": 2.78}], "agreement": {"margin": 0.03, "all methods": {"on_each_member's_sign": {"agree": 5, "disagree": 0}, "on_each_pair's_order": {"agree": 10, "disagree": 0}}, "rev-vdW-DF2 against r²SCAN+rVV10": {"on_each_member's_sign": {"agree": 5, "disagree": 0}, "on_each_pair's_order": {"agree": 10, "disagree": 0}, "mean_difference": -0.052, "mean_absolute_difference_as_percent_of_the_mean_size": 3.1, "mean_absolute_difference_in_changes_between_members_as_percent_of_their_mean_size": 4.7}, "optB88-vdW against r²SCAN+rVV10": {"on_each_member's_sign": {"agree": 5, "disagree": 0}, "on_each_pair's_order": {"agree": 10, "disagree": 0}, "mean_difference": 0.018, "mean_absolute_difference_as_percent_of_the_mean_size": 1.8, "mean_absolute_difference_in_changes_between_members_as_percent_of_their_mean_size": 3.4}, "HSE06-D3(BJ) against r²SCAN+rVV10": {"on_each_member's_sign": {"agree": 3, "disagree": 0}, "on_each_pair's_order": {"agree": 3, "disagree": 0}, "mean_difference": 0.0, "mean_absolute_difference_as_percent_of_the_mean_size": 0.6, "mean_absolute_difference_in_changes_between_members_as_percent_of_their_mean_size": 3.7}, "ωB97M-V against r²SCAN+rVV10": {"on_each_member's_sign": {"agree": 3, "disagree": 0}, "on_each_pair's_order": {"agree": 3, "disagree": 0}, "mean_difference": 0.147, "mean_absolute_difference_as_percent_of_the_mean_size": 6.4, "mean_absolute_difference_in_changes_between_members_as_percent_of_their_mean_size": 6.2}}}, {"quantity": "the fastest reaction's effective free-energy barrier G at 250 °C and 10 Pa, in eV, such that its rate for a site is (kT/h) exp(−G/kT)", "methods_and_checks": ["Each member is the first loss from one small, full layer, of a molecule from its better-held half (or of the nearest pairs, for a disulfide). A molecule's going back as it came is left out of the losses by heat. Which sorts were searched depends on what lies near those molecules, such as a proton of the face's, so a difference between members may be their packings' doing. A lower path, or another reaction altogether, may exist. Plane-wave PAW DFT on slabs in the DFT code. Learned potentials proposed the structures, r²SCAN+rVV10 converged them, and any other method is a single point on those. Energies have no zero-point terms. The fastest of the searched reactions is taken for each member, by transition-state theory at 250 °C and 10 Pa, so its sort can change along the series. No rate can exceed the gas's collisions with a site. A star marks what is bound to the surface, and an amorphous face is one small patch, whose sites may not be typical. A product can fall back until its by-product leaves, or until a further step uses it up, which is assumed to take a second. An H atom that splits off an arriving molecule on a metal is assumed not to return. This method's transition states missed our check against measurements: r²SCAN+rVV10 put 18 of 19, mostly of small molecules on silicon and metals, lower against the gas than experiments do, and was off by 0.38 eV on average (76% of their mean size, or 3.7 decades in a rate at 250 °C), and rev-vdW-DF2 by 0.30 eV (59%). A second check judged r²SCAN+rVV10's mean errors by pass marks that we fixed beforehand. Its measurements are mostly of small molecules, and its desorptions mostly of weakly bound ones, near 200 K. The 55 free-energy barriers to desorption from metals were 22% off, mostly too high, which passes, but is no better than guessing one value for all (rev-vdW-DF2 was 30% off, mostly too low, and misses). Without Au and Ag r²SCAN+rVV10's error is 32%, which would miss. The 31 on bare oxides and graphite were 18% off, which passes (rev-vdW-DF2 was 29% off, and misses). The 20 prefactors of desorption were 1.5 decades off, mostly too high, which only just passes, but is no better than guessing one value for all. The 16 free-energy barriers to a first reaction on metals were 26% off, mostly too low, which misses (rev-vdW-DF2 was 26% off, mostly too low, and misses). The 14 free-energy barriers to a layer's decomposition on metals were 51% off, mostly too high, which misses, and is no better than guessing one value for all (rev-vdW-DF2 was 50% off, and misses). The worst was four times too high, in a perfect layer that left its fragments no free site, and 3 more layers gave no value. The 10 chances that a precursor reacts at a collision were 4.2 decades off, too high in 8, which misses, and is no better than guessing one value for all (rev-vdW-DF2 was 4.0 decades off, too high in 8, and misses). About half of those references are our estimates from the dose that saturates a face, whereas the calculation is for its best site. The 12 chances that H₂ or CH₄ reacts at a collision with a metal were 1.6 decades off, too high in 12, which passes (rev-vdW-DF2 was 1.0 decades off, too high in 10, and passes). The 43 full layers' densities were 27% off, which misses. On metals the outcome was right for 42 of 43 molecules that react on heating, and 18 of 27 that leave whole, which misses. Another 5 of its slowest cases hadn't ended. No rate was checked for a precursor of Mo, Ru or Hf, on a native oxide, or for any precursor on a layer. These are calculated steps on ideal slabs, and no forecast of whether or where a film grows, even where the methods agree. A rule that we built on such steps called 22 of 50 published cases of selective deposition rightly (44%), where always saying “no selectivity” gets 25."], "members": [{"member": "amorphous Al₂O₃ with 7.2 OH per nm²", "note": "C₁₀H₂₃OSi* + H₂ → C₁₀H₂₄OSi + H*. In r²SCAN+rVV10 its products lie 0.93 eV above that top, which can matter more to its rate. In r²SCAN+rVV10 that rate is 10^-14.4 s⁻¹. One of the face's protons moved to, or well towards, another atom under the bound molecule. The binding includes that, and no barrier to it was searched for. The layer is crowded, in that its weakest molecule gains 0.5 eV less than a lone one in r²SCAN+rVV10. Any one molecule's loss can relieve that, so a fast loss may only thin the layer.", "r²SCAN+rVV10": 2.85, "rev-vdW-DF2": 2.79, "optB88-vdW": 3.29, "HSE06-D3(BJ)": 2.81, "ωB97M-V": 3.05}, {"member": "amorphous SiO₂ with 4.1 OH per nm²", "note": "C₁₀H₂₃Si* + H₂ → C₁₀H₂₄Si + H*. In r²SCAN+rVV10 that rate is 10^-21.1 s⁻¹. The layer is crowded, in that its weakest molecule gains 0.5 eV less than a lone one in r²SCAN+rVV10. Any one molecule's loss can relieve that, so a fast loss may only thin the layer.", "r²SCAN+rVV10": 3.54, "rev-vdW-DF2": 3.48, "optB88-vdW": 3.53, "HSE06-D3(BJ)": 3.56, "ωB97M-V": 3.65}, {"member": "bare Cu(111)", "note": "C₁₂H₂₈NSi* + H₂ → SiMe₂(nOct)(NMe₂) + H*. In r²SCAN+rVV10 its products lie 0.29 eV above that top, which can matter more to its rate. In r²SCAN+rVV10 that rate is 10^-0.5 s⁻¹. Its cell is the wider one.", "r²SCAN+rVV10": 1.41, "rev-vdW-DF2": 1.58, "optB88-vdW": 1.68}, {"member": "bare Mo(110)", "note": "C₁₂H₂₈NSi* + H₂ → SiMe₂(nOct)(NMe₂) + H*. Its saddle is very loose, or another motion's. In r²SCAN+rVV10 that rate is 10^-6.8 s⁻¹. Its cell is the wider one. The layer is crowded, in that its weakest molecule gains 1.4 eV less than a lone one in r²SCAN+rVV10. Any one molecule's loss can relieve that, so a fast loss may only thin the layer.", "r²SCAN+rVV10": 2.06, "rev-vdW-DF2": 2.06, "optB88-vdW": 2.04}, {"member": "bare TiN(100)", "note": "C₁₂H₂₈NSi* + H₂ → SiMe₂(nOct)(NMe₂) + H*. In r²SCAN+rVV10 its products lie 1.06 eV above that top, which can matter more to its rate. In r²SCAN+rVV10 that rate is 10^-6.3 s⁻¹. Its cell is the wider one.", "r²SCAN+rVV10": 2.0, "rev-vdW-DF2": 1.85, "optB88-vdW": 2.26}, {"member": "methylated amorphous SiO₂ (a model of SiOCH), with 2.8 Si–CH₃ and 1.4 OH per nm²", "note": "C₁₀H₂₃Si* + H₂ → C₁₀H₂₄Si + H*. In r²SCAN+rVV10 that rate is 10^-22.0 s⁻¹.", "r²SCAN+rVV10": 3.63, "rev-vdW-DF2": 3.52, "optB88-vdW": 3.55, "HSE06-D3(BJ)": 3.62, "ωB97M-V": 3.76}], "agreement": {"margin": 0.05, "all methods": {"on_each_member's_sign": {"agree": 6, "disagree": 0}, "on_each_pair's_order": {"agree": 13, "disagree": 1, "too_close_to_tell": 1}}, "rev-vdW-DF2 against r²SCAN+rVV10": {"on_each_member's_sign": {"agree": 6, "disagree": 0}, "on_each_pair's_order": {"agree": 14, "disagree": 0, "too_close_to_tell": 1}, "mean_difference": -0.035, "mean_absolute_difference_as_percent_of_the_mean_size": 3.6, "mean_absolute_difference_in_changes_between_members_as_percent_of_their_mean_size": 11.7}, "optB88-vdW against r²SCAN+rVV10": {"on_each_member's_sign": {"agree": 6, "disagree": 0}, "on_each_pair's_order": {"agree": 13, "disagree": 1, "too_close_to_tell": 1}, "mean_difference": 0.143, "mean_absolute_difference_as_percent_of_the_mean_size": 7.0, "mean_absolute_difference_in_changes_between_members_as_percent_of_their_mean_size": 22.7}, "HSE06-D3(BJ) against r²SCAN+rVV10": {"on_each_member's_sign": {"agree": 3, "disagree": 0}, "on_each_pair's_order": {"agree": 3, "disagree": 0}, "mean_difference": -0.01, "mean_absolute_difference_as_percent_of_the_mean_size": 0.7, "mean_absolute_difference_in_changes_between_members_as_percent_of_their_mean_size": 7.7}, "ωB97M-V against r²SCAN+rVV10": {"on_each_member's_sign": {"agree": 3, "disagree": 0}, "on_each_pair's_order": {"agree": 3, "disagree": 0}, "mean_difference": 0.147, "mean_absolute_difference_as_percent_of_the_mean_size": 4.4, "mean_absolute_difference_in_changes_between_members_as_percent_of_their_mean_size": 11.5}}}]}